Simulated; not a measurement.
{"formula": "SrCu4Si2", "space_group": "Cmmm", "property": "electric field gradients and quadrupole couplings", "method": {"name": "r²SCAN", "program": "dft", "known_error": "In our tests on 74 crystals, 83 quadrupole couplings of various elements lay typically 10% from the measured ones, and within 25% four times in five, though small ones can be far off."}, "notes": ["The gradients are for atoms at rest. Vzz is the tensor's principal value of largest size. A coupling is the size of eQVzz/h, for the isotope's tabulated quadrupole moment Q (Stone, IAEA, INDC(NDS)-0833, 2021). A site's number counts its element's sites in the structure's order."], "caution": "Some of these results are doubtful; see the notes after them.", "values": {"sites": {"Sr": {"Vzz_1e21_V_per_m2": 0.49, "asymmetry": 0.1, "isotope": "87Sr", "quadrupole_coupling_size_MHz": 3.59, "highest_NQR_line_MHz": 0.598}, "Cu1": {"Vzz_1e21_V_per_m2": -1.25, "asymmetry": 0.29, "Vzz_axis": "along c", "isotope": "63Cu", "quadrupole_coupling_size_MHz": 6.63, "highest_NQR_line_MHz": 3.36}, "Cu2": {"Vzz_1e21_V_per_m2": -1.33, "asymmetry": 0.0, "Vzz_axis": "along a", "isotope": "63Cu", "quadrupole_coupling_size_MHz": 7.1, "highest_NQR_line_MHz": 3.55}, "Si": {"Vzz_1e21_V_per_m2": 3.3, "asymmetry": 0.01}}}, "structure": {"cell": {"a": 4.144, "b": 12.68, "c": 4.176}, "sites": [["Sr", "2a", 0, 0, 0], ["Cu", "4i", 0, 0.3086, 0], ["Cu", "4j", 0, 0.1934, 0.5], ["Si", "4j", 0, 0.3981, 0.5]], "relaxed_in": "r²SCAN", "starting_structure": "a calculated one from the Alexandria database"}, "ground_state": {"method": "r²SCAN", "program": "dft", "energy_above_hull_meV_per_atom": 53, "magnetic_order": "none"}, "notes_on_the_results": {"notes": ["At Cu1, a coarser mesh of k-points changes the gradient by 6%.", "At Cu2, a coarser mesh of k-points changes the gradient by 7%.", "By Löwdin's projections, Cu1's d orbitals hold 9.75 electrons, and dxy + dx²−y² − (dxz + dyz)/2 − dz² is +0.05, with z along the axis of Vzz; Cu2's d orbitals hold 9.72 electrons, and dxy + dx²−y² − (dxz + dyz)/2 − dz² is +0.04, with z along the axis of Vzz. These counts move charge from anions to cations, so they compare only between sites with like neighbours, and to about 0.03 electron. A positive imbalance makes Vzz more positive, but uneven p orbitals, which aren't counted, often outweigh it.", "At Sr and Si, a coarser mesh of k-points may change the gradient by up to a quarter, or by 0.04 × 10²¹ V/m² where it is small."]}, "run_times": {"this_property": ["r²SCAN single point with electric field gradients, 2 runs (7 atoms): 11 s (1,728 k-points) and 24 s (3,520 k-points) on 16 vCPUs (AMD EPYC).", "r²SCAN single point (7 atoms, 768 k-points): 26 s on 4 vCPUs (AMD EPYC).", "Together these used 11 vCPU-minutes."]}}